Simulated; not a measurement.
{"formula": "ZrSe2Br2", "space_group": "C2/m", "property": "refractive index and optical absorption", "method": {"name": "r²SCAN+rVV10 by independent particles, moved to HSE06's gap, without excitons, local fields, phonons or spin–orbit coupling", "program": "dft", "known_error": "In our tests on 54 crystals with direct gaps over 1.2 eV, it missed the refractive index measured below the gap by 3% on average, while Abbe numbers were about a quarter too high, and absorption near the edge was often only half the measured."}, "notes": ["Local fields would lower the index and the absorption most for light polarised perpendicular to its layers. In our tests on four layered semiconductors, that index less the one within the layers was 0.2 to 0.6 too high, so a large birefringence may be half the real one, and a small one many times too small or of the wrong sign.", "The onsets share the error of HSE06's gap. In our tests on 150 semiconductors to which it gave 1 to 4 eV, HSE06 missed the measured gap by 0.3 eV on average, and was up to about 1 eV too narrow in ionic ones.", "Coordinates of k are in the reciprocal axes of the conventional cell.", "The remaining notes are on the crystal's structure and ground state.", "The gap in r²SCAN+rVV10 is typically 20 to 30% too narrow, by our tests."], "caution": "Some of these results are doubtful; see the notes after them.", "structure": {"cell": {"a": 6.765, "b": 12.475, "c": 7.015, "beta": 111.69}, "sites": [["Zr", "4g", 0, 0.1412, 0], ["Se", "4i", 0.1367, 0, 0.329], ["Se", "4i", 0.3339, 0, 0.1184], ["Br", "8j", 0.2279, 0.2114, 0.7569]], "relaxed_in": "r²SCAN+rVV10", "starting_structure": "a calculated one, made by putting other elements into a structure from the Materials Project or the Crystallography Open Database and relaxing it with the learned potential PET-OMat"}, "values": {"refractive_index_at_long_wavelengths": 2.47, "electronic_permittivity": 6.09, "refractive_index_at_589_nm": 2.71, "refractive_index_at_589_nm_by_polarisation": {"at 44° from c": 2.56, "along b": 2.72, "at 22° from a": 2.82}, "birefringence_at_long_wavelengths": 0.209, "birefringence_at_589_nm": 0.262, "abbe_number": null, "onset_of_direct_absorption_at_1_per_μm_eV": 2.36, "onset_above_band_gap_eV": 0.44, "onset_of_direct_absorption_at_10_per_μm_eV": 2.83, "direct_absorption_at_589_nm_per_μm": 0.47, "efficiency_of_an_ideal_solar_cell_0.5_μm_thick_by_direct_absorption_percent": 15.5}, "ground_state": {"method": "r²SCAN+rVV10", "program": "dft", "energy_above_hull_meV_per_atom": 0, "magnetic_order": "none"}, "notes_on_the_results": {"notes": ["Every transition is moved up by 0.57 eV, which makes the least direct gap 1.94 eV, as in HSE06. That is also its band gap, to within 0.02 eV.", "The transition across r²SCAN+rVV10's least direct gap, at a point near k = (0.52, 0.01, −0.56), is weak: its Kane energy 2|p|²/m is 0.01 eV, as a mean over polarisations. The first transition at that point whose mean Kane energy is 1 eV or more lies 2.31 eV higher.", "Direct absorption that is under 1 per μm, but can still matter in a thick piece, begins at the least direct gap of 1.94 eV.", "Some polarisation reaches 1 per μm at 2.11 eV, and at 2.72 eV all of them do, a spread of 0.61 eV. The first polarisation lies nearly perpendicular to the bc plane and the last nearly perpendicular to the ab plane, 64° apart.", "Up to 9 eV, the mean ε₂, smoothed by 0.1 eV, has a peak of 9.9 at 5.3 eV.", "Light of 589 nm lies above the direct gap, so the index there is the real part of a complex one, which we haven't tested and which can change fast with the wavelength. The mean index rises by 0.2459 from 656 to 486 nm, for an Abbe number of 6.9, which doesn't count, since the crystal absorbs at or near those wavelengths.", "Sunlight (AM1.5G) offers 16.4 mA/cm² above the band gap of 1.92 eV, of which a film 500 nm thick on a mirror, with no reflection at its front, absorbs 10.4. With only the radiative loss of a perfect absorber with that gap, a film's efficiency would be 15.5%."]}, "run_times": {"this_property": ["HSE06 single point with band energies (10 atoms, 4×4×4 k-mesh, bands at 3 k-points): 38 s on 16 vCPUs (Intel Xeon).", "r²SCAN+rVV10 single point with independent-particle optics (10 atoms, 4×4×4 k-mesh, 118 bands, k·p interpolation between the k-points): 73 s on 4 vCPUs (AMD EPYC).", "r²SCAN+rVV10 single point with independent-particle optics (10 atoms, 4×4×4 k-mesh, 1 k-point for the optics, 26 empty bands): 26 s on 4 vCPUs (AMD EPYC).", "Together these used 17 vCPU-minutes."]}}